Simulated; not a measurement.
{"property": "binding energies and charge levels of a defect pair", "host": "monoclinic ZrO₂", "formula": "ZrO2", "space_group": "P2_1/c", "defect": "Cl on a site of O next to an interstitial F", "symbol": "Cl_O–F_i", "method": "The defects' values and the gaps are calculated by DFT, and not measured. The main ones are the hybrid HSE06's, with PBE0's and r²SCAN's beside them where those were obtained. The program is the DFT code, a plane-wave PAW code, at 420 eV, with one mean-value k-point in each supercell. In every functional the cell is held at r²SCAN's lattice, and the host's sites and the distances between them are r²SCAN's. At each charge r²SCAN relaxed many starts in the small cell (sites, bonds made or broken, spins and random moves), and the best of those in the main cell. HSE06 then relaxed the best few at the charges that might be stable, with further starts where a carrier might settle on one atom. PBE0, whose gap is wider, relaxed HSE06's lowest states again. Charged cells have Kumagai and Oba's correction (Phys. Rev. B 89, 195205), by our own code, with the static permittivity. Band edges are the perfect crystal's in the same functional, a hybrid's from a coarse mesh plus r²SCAN's change to a fine one, and they aren't shifted to the measured gap. As a check of the size, r²SCAN's lowest structures were relaxed again in the large cell. There is no spin–orbit coupling, dispersion term or vibrational energy. Each run's spin is collinear and fixed. Open shells with no net spin were tried only on dangling bonds in a covalent crystal, or where some moments had turned over by themselves. Holes on separate anions were mostly tried only with parallel spins, so their net spin is undecided.", "known_error": "Against 60 measured levels of pairs, most of them in Si and none a deep one in an oxide, this method's HSE06 missed by 0.09 eV on average and by at most 0.42, so close levels or spins may be in the wrong order, and 14 of the 60 came out metastable or at or beyond a band's edge. Against 18 measured binding energies HSE06 missed by 0.21 eV on average and by at most 0.74, nearly always binding too strongly. Other functionals' values weren't checked against measurements. Levels in wide-gap oxides and nitrides are probably less sure, since they move with the share of exact exchange. The large cell moved about 95% of r²SCAN's levels and bindings by 0.09 eV or less, though it tends to move a layered host's further. Searching 61 defects again, with three times the random moves, found a lower state in HSE06 for 5 of them, by 0.2 to 0.5 eV, and at 7 of 183 stable charges.", "definitions": "The two parts are nearest neighbours of their kinds of site, and an interstitial lies beside its partner or on an atom beside it. A binding energy is the separate parts' energy less the pair's, so it's positive where they attract. At a fixed charge the parts share it in the cheapest way that their counted states allow, which may leave a hole (h⁺) or an electron (e⁻) to the crystal. At a given Fermi level each has its own stable charge, and electrons come and go at that level. A neutral defect is the lowest of its neutral state and its charged ones with their carriers given to the crystal, at the band's edge or self-trapped. Each charge has the lowest sites, shape and spin that were found for it, so a level may join states on unlike sites. Levels are thermodynamic. Stable charges, structures and unlabelled values are HSE06's. A level at or just beyond an edge is of a localised state, and may lie inside the real gap, above all where HSE06's is too narrow. Another functional's values are for the same charges, from its own valence band, and may lie outside its own gap. They're left out where no such state was obtained in it, or its lowest isn't counted. A state isn't counted if a carrier has over 30% of its weight spread on the far half of the atoms, so shallow, hydrogen-like levels are missing, and such a donor or acceptor shows as charged across the gap. Nor is one in which the host breaks down at an extreme charge, by joining its anions with more holes than the parts bring or by further atoms leaving their sites, though most that have a milder charge's shape do count, as do most pairs with v_O at +2. Such states weren't searched in full. A state's energy is its cell's less the perfect cell's, with its electrons exchanged at the valence band's top and no reservoir for its atoms. Its nearest atoms are in Å from its middle. An atom's moment is the spin in its share of the cell, which can be a neighbour's dangling bond's. A small v is a vacancy.", "notes_with_values_in_HSE06_unless_they_name_another_method": ["Some of these results are doubtful; see the notes after them."], "band_gap_eV": {"HSE06": 5.21, "PBE0": 5.97, "r2SCAN": 4.16}, "binding_energies": {"at_fixed_charge": [{"reaction": "Cl_O(+1) + F_i(+1) → Cl_O–F_i(+2)", "doubt": "Undecided, since in HSE06 it would move by -0.4 eV with the rearranged states that aren't counted.", "binding_eV": {"HSE06": 1.94, "PBE0": 1.92, "r2SCAN": 1.52, "r2SCAN_in_the_large_cell": 1.55}}, {"reaction": "Cl_O(+1) + F_i(-1) → Cl_O–F_i(0)", "binding_eV": {"HSE06": 0.83, "PBE0": 0.83, "r2SCAN": 0.76, "r2SCAN_in_the_large_cell": 0.79}}, {"reaction": "Cl_O(0) + F_i(-1) → Cl_O–F_i(-1)", "binding_eV": {"HSE06": 0.71, "PBE0": 0.71, "r2SCAN": 0.64, "r2SCAN_in_the_large_cell": 0.66}}], "by_fermi_level_in_HSE06": [{"fermi_level": "the host's own trapped hole's", "reaction": "Cl_O(+3) + F_i(+1) + 2 e⁻ → Cl_O–F_i(+2)", "binding_eV": {"HSE06": 1.18}}, {"fermi_level": "mid-gap", "reaction": "Cl_O(+1) + F_i(-1) → Cl_O–F_i(0)", "binding_eV": {"HSE06": 0.83}}, {"fermi_level": "the conduction band's bottom", "reaction": "Cl_O(-1) + F_i(-1) → Cl_O–F_i(-1) + e⁻", "binding_eV": {"HSE06": 0.6}}], "between_neutral_defects_in_HSE06": {"binding_eV": {"HSE06": 4.38}, "with_their_carriers_in_the_crystal": []}}, "stable_charges_in_HSE06": [2, 0, -1], "charge_transition_levels": [{"transition": "(+2/0)", "above_valence_band_eV": {"HSE06": 1.47, "PBE0": 1.84, "r2SCAN": 0.68, "r2SCAN_in_the_large_cell": 0.68}, "below_conduction_band_in_HSE06_eV": 3.74}, {"transition": "(0/-1)", "above_valence_band_eV": {"HSE06": 4.98, "PBE0": 5.38, "r2SCAN": 4.16, "r2SCAN_in_the_large_cell": 4.17}, "below_conduction_band_in_HSE06_eV": 0.23}], "levels_of_metastable_charges_between": [{"transition": "(+2/+1)", "above_valence_band_eV": {"HSE06": 1.85, "r2SCAN": 0.96}, "below_conduction_band_in_HSE06_eV": 3.36}, {"transition": "(+1/0)", "above_valence_band_eV": {"HSE06": 1.08, "r2SCAN": 0.4}, "below_conduction_band_in_HSE06_eV": 4.13}], "parts_alone": {"Cl_O": {"stable_charges_in_HSE06": [3, 1, 0, -1], "charge_transition_levels": [{"transition": "(+3/+1)", "above_valence_band_eV": {"HSE06": 0.55, "PBE0": 0.93, "r2SCAN": -0.18, "r2SCAN_in_the_large_cell": -0.17}, "below_conduction_band_in_HSE06_eV": 4.65}, {"transition": "(+1/0)", "above_valence_band_eV": {"HSE06": 4.86, "PBE0": 5.26, "r2SCAN": 4.05, "r2SCAN_in_the_large_cell": 4.04}, "below_conduction_band_in_HSE06_eV": 0.35}, {"transition": "(0/-1)", "above_valence_band_eV": {"HSE06": 5.1, "PBE0": 5.52, "r2SCAN": 4.22, "r2SCAN_in_the_large_cell": 4.22}, "below_conduction_band_in_HSE06_eV": 0.11}], "levels_of_metastable_charges_between": [{"transition": "(+3/+2)", "above_valence_band_eV": {"HSE06": 0.73, "PBE0": 1.1, "r2SCAN": -0.15, "r2SCAN_in_the_large_cell": -0.14}, "below_conduction_band_in_HSE06_eV": 4.48}, {"transition": "(+2/+1)", "above_valence_band_eV": {"HSE06": 0.37, "PBE0": 0.75, "r2SCAN": -0.22, "r2SCAN_in_the_large_cell": -0.21}, "below_conduction_band_in_HSE06_eV": 4.83}]}, "F_i": {"stable_charges_in_HSE06": [1, 0, -1], "charge_transition_levels": [{"transition": "(+1/0)", "above_valence_band_eV": {"HSE06": 0.52, "PBE0": 0.9, "r2SCAN": -0.06, "r2SCAN_in_the_large_cell": -0.05}, "below_conduction_band_in_HSE06_eV": 4.69}, {"transition": "(0/-1)", "above_valence_band_eV": {"HSE06": 1.3, "PBE0": 1.68, "r2SCAN": 0.65, "r2SCAN_in_the_large_cell": 0.66}, "below_conduction_band_in_HSE06_eV": 3.91}]}}, "states": [{"method": "HSE06", "charge": 2, "stable_for_fermi_levels_eV": [0.0, 1.47], "net_spin_μB": 0, "structure": "One Cl lies between the sites, with 2 O at 1.69 to 2.13 Å and 4 Zr at 2.47 to 3.06 Å. One F lies 0.81 Å from a 3-fold site of O, with 3 Zr at 2.20 to 2.39 Å, 5 O at 2.44 to 2.66 Å and 1 Cl at 2.52 Å. Those two atoms are 2.52 Å apart.", "energy_eV": {"HSE06": -1322.286}, "of_which_Kumagai_Oba_correction_eV": 0.581, "nearest_atoms": ["Cl 0.19 0.83 -0.93", "F -0.19 -0.83 0.93", "O -0.26 2.38 -0.44", "O 0.54 -1.01 -1.96", "Zr 1.40 -1.86 -0.19", "Zr 0.92 0.45 2.57", "Zr -1.88 0.78 0.42", "O -0.34 -0.94 3.36", "O 0.17 1.80 -3.29", "O 2.32 -0.66 1.45", "Zr 1.84 0.52 -2.88", "O -0.32 -2.95 -0.54", "O -0.80 1.51 2.05", "O -2.77 -0.66 1.57", "O 2.53 2.02 -1.42", "O -2.32 -0.67 -1.06", "Zr -1.97 -2.17 2.93"], "next_state_found": {"method": "HSE06", "higher_by_eV": {"HSE06": 0.22}, "net_spin_μB": 0, "structure": "One Cl lies between the sites, with 2 O at 1.73 to 2.09 Å and 4 Zr at 2.50 to 3.19 Å. One F lies 0.79 Å from a 3-fold site of O, with 3 Zr at 2.23 to 2.58 Å, 5 O at 2.51 to 2.72 Å and 1 Cl at 2.54 Å. Those two atoms are 2.54 Å apart."}}, {"method": "HSE06", "charge": 1, "stable_for_fermi_levels_eV": null, "net_spin_μB": 1, "structure": "One Cl lies between the sites, with 5 O at 2.21 to 2.73 Å, 4 Zr at 2.47 to 2.92 Å and 1 F at 2.49 Å. One F lies 0.98 Å from a 3-fold site of O, with 4 Zr at 2.19 to 2.84 Å, 5 O at 2.40 to 2.75 Å and 1 Cl at 2.49 Å. Those two atoms are 2.49 Å apart. Its largest moments, in μB, are 0.67 on O and 0.24 on Cl.", "energy_eV": {"HSE06": -1320.434}, "of_which_Kumagai_Oba_correction_eV": 0.207}, {"method": "HSE06", "charge": 0, "stable_for_fermi_levels_eV": [1.47, 4.98], "net_spin_μB": 0, "structure": "One F lies between the sites, with 3 Zr at 2.16 to 2.55 Å, 5 O at 2.30 to 2.79 Å and 1 Cl at 2.52 Å. One Cl lies between the sites, with 4 Zr at 2.48 to 2.90 Å, 1 F at 2.52 Å and 7 O at 2.54 to 2.96 Å. A 3-fold site of O is empty, 1.44 Å from the F and 1.14 Å from the Cl. Those two atoms are 2.52 Å apart.", "energy_eV": {"HSE06": -1319.353}, "of_which_Kumagai_Oba_correction_eV": 0, "nearest_atoms": ["F -0.23 1.00 0.83", "Cl 0.30 -0.80 -0.86", "Zr 1.16 1.52 -0.75", "Zr 0.67 -0.82 2.01", "O -0.66 0.37 3.00", "Zr -2.05 -1.40 -0.28", "O -1.04 -1.90 1.54", "O -0.56 2.54 -1.10", "O 2.21 0.26 0.98", "O -0.84 -3.07 -0.90", "Zr -2.13 1.71 2.37", "O -1.06 3.31 1.66", "O 0.50 0.93 -2.82", "O 2.27 -2.35 -1.92", "Zr 1.53 -0.81 -3.30", "O 1.81 -2.46 0.75", "O 2.73 0.26 -1.67", "O 1.85 2.86 0.71", "O -2.92 0.21 0.98", "O -2.48 0.18 -1.65", "O -0.20 -1.93 -3.57"], "next_state_found": {"method": "HSE06", "higher_by_eV": {"HSE06": 0.06}, "net_spin_μB": 0, "structure": "One Cl lies between the sites, with 4 Zr at 2.45 to 2.67 Å, 1 F at 2.50 Å and 7 O at 2.51 to 2.90 Å. One F lies between the sites, with 4 Zr at 2.27 to 2.89 Å, 7 O at 2.38 to 2.87 Å and 1 Cl at 2.50 Å. A 3-fold site of O is empty, 1.19 Å from the Cl and 1.42 Å from the F. Those two atoms are 2.50 Å apart."}}, {"method": "HSE06", "charge": -1, "stable_for_fermi_levels_eV": [4.98, 5.21], "net_spin_μB": 1, "structure": "One F lies between the sites, with 3 Zr at 2.14 to 2.57 Å, 5 O at 2.30 to 2.71 Å and 1 Cl at 2.54 Å. One Cl lies between the sites, with 4 Zr at 2.48 to 2.85 Å, 1 F at 2.54 Å and 7 O at 2.54 to 2.95 Å. A 3-fold site of O is empty, 1.51 Å from the F and 1.09 Å from the Cl. Those two atoms are 2.54 Å apart. Its largest moments, in μB, are 0.43 on Zr.", "energy_eV": {"HSE06": -1314.378}, "of_which_Kumagai_Oba_correction_eV": -0.068, "nearest_atoms": ["F -0.16 1.03 0.86", "Cl 0.24 -0.81 -0.86", "Zr 1.15 1.49 -0.77", "Zr 0.64 -0.85 1.96", "O -0.69 0.32 2.98", "Zr -2.07 -1.50 -0.28", "O -0.59 2.49 -1.11", "O 2.22 0.22 0.95", "O -1.06 -1.98 1.52", "O -0.79 -3.13 -0.97", "Zr -2.15 1.69 2.34", "O -1.08 3.29 1.64", "O 0.48 0.90 -2.85", "O 1.84 2.84 0.68", "O 2.26 -2.37 -1.95", "Zr 1.52 -0.83 -3.33", "O 1.80 -2.49 0.71", "O 2.72 0.24 -1.70", "O -2.94 0.23 0.96", "O -2.52 0.16 -1.71", "O -0.20 -1.95 -3.61"], "next_state_found": {"method": "HSE06", "higher_by_eV": {"HSE06": 0.15}, "net_spin_μB": 1, "structure": "One F lies between the sites, with 4 Zr at 2.30 to 2.83 Å, 7 O at 2.41 to 2.89 Å and 1 Cl at 2.52 Å. One Cl lies between the sites, with 4 Zr at 2.46 to 2.69 Å, 1 F at 2.52 Å and 7 O at 2.53 to 2.92 Å. A 3-fold site of O is empty, 1.43 Å from the F and 1.20 Å from the Cl. Those two atoms are 2.52 Å apart. Its largest moments, in μB, are 0.40 on Zr."}}, {"method": "HSE06", "charge": -2, "stable_for_fermi_levels_eV": null, "net_spin_μB": 0, "structure": "One Cl lies between the sites, with 4 Zr at 2.47 to 2.84 Å, 7 O at 2.52 to 2.92 Å and 1 F at 2.56 Å. One F lies between the sites, with 3 Zr at 2.13 to 2.58 Å, 5 O at 2.29 to 2.66 Å and 1 Cl at 2.56 Å. A 3-fold site of O is empty, 1.04 Å from the Cl and 1.57 Å from the F. Those two atoms are 2.56 Å apart.", "energy_eV": {"HSE06": -1309.142}, "of_which_Kumagai_Oba_correction_eV": -0.019}, {"method": "HSE06", "charge": -3, "stable_for_fermi_levels_eV": null, "net_spin_μB": 1, "structure": "One F lies between the sites, with 3 Zr at 2.14 to 2.51 Å and 5 O at 2.32 to 2.66 Å. One Cl lies between the sites, with 4 Zr at 2.42 to 2.83 Å, 7 O at 2.55 to 2.97 Å and 1 F at 2.97 Å. A 3-fold site of O is empty, 2.35 Å from the F and 1.01 Å from the Cl. Those two atoms are 2.97 Å apart. Its largest moments, in μB, are 0.44 on Zr and 0.12 on Zr.", "energy_eV": {"HSE06": -1303.028}, "of_which_Kumagai_Oba_correction_eV": 0.186}, {"method": "HSE06", "charge": -4, "stable_for_fermi_levels_eV": null, "net_spin_μB": 0, "structure": "One Cl lies between the sites, with 4 Zr at 2.47 to 2.69 Å, 7 O at 2.53 to 2.93 Å and 1 F at 2.55 Å. One F lies between the sites, with 3 Zr at 2.24 to 2.76 Å, 7 O at 2.41 to 2.89 Å and 1 Cl at 2.55 Å. A 3-fold site of O is empty, 1.18 Å from the Cl and 1.49 Å from the F. Those two atoms are 2.55 Å apart.", "energy_eV": {"HSE06": -1298.001}, "of_which_Kumagai_Oba_correction_eV": 0.478}], "search": {"charges_tried": [-4, -3, -2, -1, 0, 1, 2, 3, 4], "r2SCAN_relaxations_in_the_small_cell": 607, "r2SCAN_relaxations_in_the_main_cell": 71, "HSE06_relaxations": 35}, "host_crystal": {"lattice": "relaxed in r²SCAN", "primitive_cell_Å": ["5.1540 0.0000 -0.0098", "0.0000 5.2256 0.0000", "-0.8618 0.0000 5.2606"], "atoms_Å": ["Zr 0.9036 0.2201 1.5249", "Zr 3.3885 5.0055 3.7259", "Zr 3.8195 2.8328 1.0956", "Zr 0.4727 2.3927 4.1552", "O -0.1904 3.8812 2.7459", "O 4.4826 1.3444 2.5049", "O 4.0516 1.2684 5.1352", "O 0.2405 3.9572 0.1156", "O 1.6574 0.8734 3.4432", "O 2.6348 4.3522 1.8076", "O 2.2039 3.4861 4.4379", "O 2.0883 1.7394 0.8129"], "static_permittivity_in_r2SCAN_xx_yy_zz": [22.5, 21.0, 16.8], "supercells": {"small": {"atoms": 72, "nearest_image_Å": 9.6}, "main": {"atoms": 144, "nearest_image_Å": 12.5, "matrix": [[-1, -2, -1], [1, -2, 1], [-2, 1, 1]], "k_point": [0.23, -0.23, 0.208]}, "large": {"atoms": 288, "nearest_image_Å": 16}}}, "notes_on_the_results": {"notes_with_values_in_HSE06_unless_they_name_another_method": ["Cl_O–F_i(+4) has a state in which atoms of the host have joined or left their sites, which isn't counted, whether the host or a guest holds the further holes. It would lie under the less positive charges for a Fermi level below 0.60 eV.", "Cl_O(+3) has a state in which atoms of the host have joined or left their sites, which isn't counted, whether the host or a guest holds the further holes. It would lie under the less positive charges for a Fermi level below 0.82 eV. The state that is given lies 0.54 eV above it.", "Cl_O(+5) has a state in which atoms of the host have joined or left their sites, which isn't counted, whether the host or a guest holds the further holes. It would lie under the less positive charges for a Fermi level below 0.39 eV.", "F_i(+1) is metastable: in r²SCAN the same atoms are 1.61 eV lower as another defect, which isn't counted and wasn't itself searched. There: One F lies on a 3-fold site of O, with 3 Zr at 2.17 to 2.27 Å and 5 O at 2.39 to 2.73 Å. One O lies 0.77 Å from a 3-fold site of O, with 1 O at 1.47 Å and 3 Zr at 2.17 to 2.36 Å. Those two atoms are 2.39 Å apart.", "F_i(+1) is metastable: in HSE06 the same atoms are 0.39 eV lower as another defect, which isn't counted and wasn't itself searched. There: One O lies between the sites, with 3 O at 2.06 to 2.31 Å, 3 Zr at 2.28 to 2.73 Å and 1 F at 2.39 Å. One F lies on a 3-fold site of O, with 3 Zr at 2.18 to 2.28 Å and 5 O at 2.39 to 2.70 Å. Those two atoms are 2.39 Å apart. Its largest moments, in μB, are 1.18 on O, 0.43 on O, 0.29 on O and 0.10 on O.", "F_i(0) has more of the host's atoms off their sites than at -1, so its further carriers may be held by the rearranged host as much as by the defect.", "In r²SCAN, at some Fermi levels, the atoms of F_i are lower as another defect of charge +1, which isn't counted. There: One F lies on a 3-fold site of O, with 3 Zr at 2.17 to 2.27 Å and 5 O at 2.39 to 2.73 Å. One O lies 0.77 Å from a 3-fold site of O, with 1 O at 1.47 Å and 3 Zr at 2.17 to 2.36 Å. Those two atoms are 2.39 Å apart.", "In HSE06 the host traps a hole by itself, 0.17 eV from the band's edge, so a further one that a defect holds no more than 0.05 eV deeper isn't counted."]}, "run_times": ["search of many r²SCAN relaxations, four at a time, in the small cell, 13 runs (72 to 73 atoms): 758 to 3,114 s each on 16 vCPUs (AMD EPYC, Intel Xeon).", "r²SCAN relaxation, in the main cell, 72 runs: 39 to 392 s each on 8 vCPUs (AMD EPYC, Intel Xeon).", "HSE06 band edges, in the primitive cell (12 atoms): 15 s on 32 vCPUs (AMD EPYC).", "r²SCAN band edges, in the primitive cell, 2 runs (12 atoms): 4 to 33 s each on 32 vCPUs (AMD EPYC).", "HSE06 relaxation, in the main cell, 36 runs: 6 to 21 s each on one H100.", "r²SCAN relaxation, in the large cell, 5 runs: 4 to 9 s each on one H100.", "PBE0 relaxation, in the main cell, 5 runs: 6 to 12 s each on one H100.", "PBE0 band edges, in the primitive cell (12 atoms): 13 s on 32 vCPUs (AMD EPYC)."]}